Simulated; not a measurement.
{"formula": "Sr2CrTaO6", "space_group": "I4/m", "property": "band gap and magnetic moments under pressure", "method": {"name": "r²SCAN+U (U = 1 eV on Cr), from cells of slightly less and more volume with the shape and atoms relaxed, at 0 K", "program": "dft", "known_error": "In our tests of r²SCAN on nine mostly stiff crystals without moments, the gap's dE/d ln V was on average 1.0 eV from the measured one and its dE/dP 7 meV per GPa, though a soft crystal's error per GPa can be many times that, and those tests say nothing of a magnet's slopes."}, "notes": ["The slopes leave out spin–orbit coupling, which can change them.", "The remaining notes are on the crystal's structure and ground state.", "In our tests on oxides, the gap in r²SCAN with a U missed measured ones by 0.5 eV on average, and was about as often too wide as too narrow.", "r²SCAN+U can choose the wrong magnetic order, or give one to a crystal that really has none."], "caution": "Some of these results are doubtful; see the notes after them.", "values": {"gap_slope_with_pressure_meV_per_GPa": -16.9, "gap_slope_with_log_volume_eV": 3.03, "least_direct_gap_slope_with_log_volume_eV": null, "log_moment_slope_with_log_volume": 0.19, "hydrostatic_bulk_modulus_GPa": 180}, "structure": {"cell": {"a": 5.565, "c": 7.926}, "sites": [["Sr", "4d", 0, 0.5, 0.25], ["Cr", "2a", 0, 0, 0], ["Ta", "2b", 0, 0, 0.5], ["O", "4e", 0, 0, 0.2503], ["O", "8h", 0.2222, 0.2785, 0]], "relaxed_in": "r²SCAN+U (U = 1 eV on Cr)", "starting_structure": "a calculated one from the Open Quantum Materials Database"}, "ground_state": {"method": "r²SCAN+U", "program": "dft", "energy_above_hull_meV_per_atom": 0, "band_gap_eV": 2.73, "band_gap_with_spin_orbit_eV": 2.72, "magnetic_order": "antiferromagnetic"}, "notes_on_the_results": {"notes": ["With 2% less and more volume (steps of 0.02 in ln V), and the shape and atoms relaxed, in the same magnetic order, the pressure changes by +3.75 and −3.44 GPa, which is a bulk modulus of 180 GPa. Each 1% of volume changes a by 0.35% and c by 0.30%.", "The r²SCAN+U gap changes by −62 meV when squeezed and by +59 meV when stretched, so dE/d ln V is 3.03 eV and dE/dP is −16.9 meV per GPa.", "The least direct gap changes by −53 meV when squeezed and by +42 meV when stretched. Those make no single slope. The squeezed side alone gives a dE/d ln V of 2.67 eV and the stretched side 2.11, and neither counts as a result.", "The integral of the spin density's size, which is 0.31 μB per atom, changes by −0.38% when squeezed and by +0.39% when stretched, so d ln m/d ln V is 0.19.", "Its elastic constants didn't settle whether the structure is mechanically stable, and these results are for it with its symmetry kept."]}, "run_times": {"this_property": ["r²SCAN+U relaxation in a fixed cell, 5 runs (20 atoms, 150 k-points, spin-polarised): from 12 s (1 step) to 23 s (4 steps) on 16 vCPUs (AMD EPYC), summing to 87 s.", "r²SCAN+U single point with band energies, 3 runs (20 atoms, 150 k-points, spin-polarised): from 12 s (bands at 30 k-points) to 20 s (bands at 31 k-points) on 16 vCPUs, summing to 47 s.", "Together these used 36 vCPU-minutes."]}}